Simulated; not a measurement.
{"defect": "interstitial O", "place": "1.1 Å into the Ge from interface 2, Ge(001) under GeO₂", "stack": "GeO₂ on Ge(001)", "series": ["interstitial O in a stack of GeO₂ on Ge(001), by its depth at interface 2, Ge(001) under GeO₂"], "model": "The clean cell has 193 atoms and is 11.4 × 11.4 Å in the plane. It repeats 18 Å of Ge and 11 Å of amorphous GeO₂, with no vacuum. In the plane the Ge has r²SCAN's lattice constant (a = 5.677 Å). The film is one small, fully bonded network of about 3.6 g/cm³, which stands in for the glass. The channel's atoms with one, two and three bonds to O number 4, 4 and 0 at interface 1, and 1, 4 and 3 at interface 2. The cell is one of 48 networks that were annealed by switching bonds under a model of springs, with six H atoms on chosen sorts of site. The learned potential PET-MAD relaxed the lowest, and r²SCAN chose among eight for a low energy, a clean gap, a small field in the channel and a usual density. The cell was aged until 47 anneals and pushes with PET-MAD proposed nothing that r²SCAN put 0.01 eV lower. r²SCAN then relaxed its atoms and its period. A real interface has many local structures, and this is only one.", "method": "Plane-wave PAW DFT in our DFT code, with waves that fade out about a cutoff of 510 eV and end at 561, the one k-point (¼, ¼, ¼) and 0.01 eV of Gaussian smearing. The meta-GGA r²SCAN and the screened hybrid HSE06 each relaxed all the atoms, at a fixed lattice. The learned potential PET-MAD, which knows no charge, relaxed 74 starts near this site and proposed 21 forms. Rough neutral single points, and then the relaxed states' orbitals, suggested which charges could be stable with the Fermi level between about -1.6 and 1.9 eV on HSE06's scale below. No charge past ±4 was tried, nor past ±2 in a cell that differs from the clean one only by an O atom or an added H. r²SCAN relaxed the likeliest forms, and some that were built by rule, with the charge +2, +1, 0 or −2. In each charge that it held, it also relaxed any new form among the lowest two that another learned potential found from those forms and 32 or more distortions. That search had two rounds, whose starts and forms are counted together, repeats included. The second had more and other distortions, and handed up to twice as many forms to r²SCAN. HSE06 relaxed the lowest of them and further starts, with the charge +1 or 0. Each charge's lowest state was then solved again, in every functional, with a free spin and a search for lower electronic states. A charge counts only if it stays at the defect. Its periodic images are removed by this study's own solution of Komsa and Pasquarello's model, with a Gaussian charge and a fitted dipole between layers of calculated permittivity, lined up at the far atoms. As a check, HSE06 relaxed each state again in a cell of twice the area, without that search. A layer's band edges are calculated apart, in the same functional on a k-mesh, and lined up by the potential at its inner atoms. They are the bulk material's, and lack a thin layer's confinement, though a monolayer's are those of the lone sheet. A crystal's have r²SCAN's shift from spin–orbit coupling, which nothing else has, and a glass's lie in the tails of its bands. No energy has vibrations or temperature.", "known_errors": "Against 10 measured levels of dangling bonds at Si and SiC under SiO₂, HSE06 was 0.58 eV off on average (28% of the gap). That failed our check, as it did no better between like cases than predicting no change. On Si its +1/0 levels were on average 0.31 eV too low (28%), and its 0/−1 levels 0.13 eV too high (12%). On SiC those of a C adatom over a second-layer C, which may not be the measured centre, were 2.01 eV too high (62%). Against 46 measured levels of main-group defects in bulk crystals, placed in the middle of such stacks' channels, HSE06 gave a value for 43, and was 0.13 eV off on average (7% of the gap). That missed our marks, but beat predicting no change between like cases. Against 24 measured levels of transition metals placed likewise, HSE06 was 0.18 eV off on average (13% of the gap). That passed our check. Against 9 measured levels in insulators, which are less surely assigned, HSE06 gave a value for 7, and was 0.54 eV off on average (8% of the insulator's calculated gap), mostly too low. That missed our marks, but beat predicting no change between like cases. Against 36 measured valence offsets at insulators, HSE06 was 0.73 eV off on average (36% of their size), mostly too low. That missed our marks, but beat predicting no change between like cases. HSE06's isotropic hyperfine couplings were a median of 22% from 9 measured ones. That missed our marks, but beat predicting no change between like cases. This stack's HSE06 barrier for holes from Ge into amorphous GeO₂, as a mean over its interfaces, is 0.64 eV (16%) under the median of 3 laboratories' measurements, which span 0.9 eV. A 4×4 k-mesh moved r²SCAN's formation energies of seven defects by up to 0.03 eV (about 1%) in a stack on Si that is 12 Å wide, and a Si vacancy's by 0.18 eV (about 5%) in one of 11 Å. The search for forms had one round unless the method says two, and it can miss a lower one, above all in a glass. After one round, a harder search put some charge over 0.1 eV lower in r²SCAN in 18 of 70 random defects, by 0.55 eV on average (19% of those formation energies) and up to 1.3. After two, a third round did so in 8 of 50 others, by 0.47 eV on average (23% of those formation energies) and up to 1.0. A state with fewer than two unpaired electrons had our DFT code's light search for lower electronic states, and its standard one lowered none of 180 such states. In 139 defects, VASP's r²SCAN levels on the same structures differed by 0.02 eV on average (0.8% of the first layer's HSE06 gap).", "notes": ["In HSE06's charge 0 the added atom has displaced one of the stack's own, which leaves O173 as the interstitial. ", "None of the other charges that were tried gave HSE06 a deep level in that range. This cell can't show a shallow level.", "The defect may have further levels in its own layer's wider gap, since a charge whose orbital lies in the bands of Ge can't be kept on it here."], "conventions": "Edges, levels and orbitals count from each functional's own valence edge of Ge, where that layer comes nearest to the defect. A formation energy has the Fermi level there, and exchanges atoms with O₂ molecules. Atoms keep their numbers in the clean stack. The near atoms' places count from the defect's centre, with z across the layers. Each is at its periodic image nearest that, so a bond may cross the cell's edge. An IAO charge is an atom's charge in our DFT code's intrinsic atomic orbitals.", "band_edges_eV": {"HSE06": {"Ge": {"valence": 0.0, "conduction": 0.67}, "amorphous GeO₂": {"valence": -3.2, "conduction": 1.98}}, "HISS": {"Ge": {"valence": 0.0, "conduction": 0.93}, "amorphous GeO₂": {"valence": -3.7, "conduction": 2.59}}, "TASK": {"Ge": {"valence": 0.0, "conduction": 0.73}, "amorphous GeO₂": {"valence": -2.8, "conduction": 2.43}}, "r²SCAN": {"Ge": {"valence": 0.0, "conduction": 0.26}, "amorphous GeO₂": {"valence": -2.52, "conduction": 1.42}}, "G₀W₀ from HSE06, in the bulk crystal, on HSE06's scale, with no like correction to the defect's levels": {"known_error": "G₀W₀'s edges aren't shown to be better than the hybrids'.", "Ge": {"valence": -0.51, "conduction": 0.27}}}, "lowest held charges as the Fermi level rises through the gap of Ge": {"HSE06": ["0"], "HISS": ["0"], "TASK": ["0"], "r²SCAN": ["0"]}, "charge_states": [{"charge": "0", "formation_energy_eV": {"HSE06": -2.19, "HISS": -2.34, "r²SCAN": -2.33}, "in_HSE06": {"net_spin_moment_mu_B": 0, "atoms": [{"atom": "O194", "bonds_angstrom": {"Ge111": 1.728, "Ge113": 1.746}, "bond_angles_degrees": [143.3], "iao_charge": -0.85}, {"atom": "Ge7", "bonds_angstrom": {"O173": 1.785, "O174": 1.798, "Ge16": 2.394, "Ge15": 2.411}, "bond_angles_degrees": [86.8, 105.6, 110.7, 113.5, 115.1, 122.1], "iao_charge": 0.88, "iao_charge_in_the_clean_stack": 0.39}, {"atom": "Ge111", "bonds_angstrom": {"O194": 1.728, "O173": 1.732, "O176": 1.737, "O184": 1.742}, "bond_angles_degrees": [103.7, 106.0, 106.6, 110.6, 113.5, 115.4], "iao_charge": 1.64, "iao_charge_in_the_clean_stack": 1.27}, {"atom": "Ge113", "bonds_angstrom": {"O132": 1.728, "O162": 1.741, "O194": 1.746, "O191": 1.751}, "bond_angles_degrees": [102.5, 104.6, 109.5, 110.3, 111.4, 117.4], "iao_charge": 1.66, "iao_charge_in_the_clean_stack": 1.65}, {"atom": "O173", "bonds_angstrom": {"Ge111": 1.732, "Ge7": 1.785}, "bond_angles_degrees": [133.9], "iao_charge": -0.88, "iao_charge_in_the_clean_stack": -0.83}], "new_bonds_angstrom": {"Ge7–O173": 1.78, "Ge111–O194": 1.73, "Ge113–O194": 1.75}, "broken_bonds_angstrom": {"Ge7–Ge111": 3.24, "Ge113–O173": 4.06}, "largest_move_of_a_host_atom_angstrom": {"within 5 Å": 2.82, "beyond": 0.16}, "included_correction_for_periodic_images_eV": 0.0, "near_atoms_angstrom": {"O194": [0.0, 0.0, 0.0], "Ge111": [0.35, -1.52, 0.74], "Ge113": [0.73, 1.36, -0.81], "O132": [-0.31, 1.59, -2.17], "O173": [0.87, -1.18, 2.35], "O184": [-1.11, -2.44, 0.96], "O191": [2.36, 0.95, -1.3], "O162": [0.53, 2.81, 0.14], "O176": [1.63, -2.43, 0.0], "H102": [-1.53, 2.36, 1.31], "O163": [-3.26, 0.12, -1.09], "Ge7": [1.63, 0.23, 3.13], "O174": [2.68, 1.23, 2.06], "Ge125": [-0.23, 0.56, -3.59], "O136": [-1.67, -0.46, -3.39], "O193": [1.36, -0.2, -3.64], "Ge110": [2.89, 0.09, -2.75], "Ge15": [-0.18, 1.48, 4.13], "Ge16": [2.94, -1.33, 4.39]}}, "change of HSE06's formation energy in a cell of twice the area, eV": 0.01, "higher_forms_without_the_electronic_search": {"r²SCAN": [{"eV_higher": 0.67, "net_spin_moment_mu_B": 0, "new_bonds_angstrom": {"Ge7–O173": 1.92, "Ge111–O194": 1.69, "Ge125–O194": 2.04}, "broken_bonds_angstrom": {"Ge7–Ge111": 3.36}}, {"eV_higher": 0.97, "net_spin_moment_mu_B": 0, "new_bonds_angstrom": {"Ge7–O173": 1.77, "Ge111–O194": 1.71, "Ge113–O142": 1.94, "Ge125–O194": 1.9}, "broken_bonds_angstrom": {"Ge7–Ge111": 3.26, "Ge113–O173": 3.09}}, {"eV_higher": 3.95, "net_spin_moment_mu_B": 0, "new_bonds_angstrom": {"Ge111–O194": 1.8, "O176–O194": 1.48}, "broken_bonds_angstrom": {"Ge111–O176": 2.46}}]}}], "to_add_to_HSE06's_formation_energies_eV": {"with O from amorphous GeO₂ that is in equilibrium with the element Ge": 2.42}, "charges_tried_and_not_held": {"HSE06": {"+1": "a hole lay in the stack's own filled states, wholly or in part"}, "r²SCAN": {"+2": "a hole lay in the stack's own filled states, wholly or in part", "+1": "a hole lay in the stack's own filled states, wholly or in part", "−2": "the charge or a change of bonds went elsewhere in the stack"}}, "agreement_of_the_functionals": {"formation_energies_of_one_sign": "1 of 1"}, "run_times": ["r²SCAN relaxation in our DFT code (193 atoms): 119 s on 16 vCPUs (AMD EPYC).", "search of the defect's forms with the learned potential PET-MAD, 2 runs (194 atoms): 421 to 521 s each on 16 vCPUs (AMD EPYC).", "r²SCAN single point with a search for lower states in our DFT code (193 atoms): 159 s on 16 vCPUs (AMD EPYC).", "r²SCAN rough single points on the proposed forms in our DFT code, 6 runs (194 atoms): 85 to 243 s each on 16 vCPUs (AMD EPYC 9755, Intel Xeon 6975P-C, Intel Xeon Platinum 8488C).", "r²SCAN relaxation in our DFT code, 14 runs (193 to 194 atoms): 13 to 66 s each on one H100.", "relaxations with a learned potential, and not DFT, 2 runs (194 atoms): 7 s each on one shared H100.", "r²SCAN single point with a search for lower states in our DFT code (194 atoms): 13 s on one H100.", "HSE06 relaxation in our DFT code (193 atoms): 317 s on 32 vCPUs (AMD EPYC).", "HSE06 single point with a search for lower states in our DFT code (193 atoms): 48 s on one H200.", "HSE06 relaxation in our DFT code, 3 runs (194 to 387 atoms): 18 to 49 s each on one H100.", "HSE06 single point with a search for lower states in our DFT code (194 atoms): 44 s on one H100.", "HISS single point with a search for lower states in our DFT code (194 atoms): 57 s on one H100.", "HISS single point with a search for lower states in our DFT code (193 atoms): 60 s on one H200.", "TASK single point with a search for lower states in our DFT code (194 atoms): 13 s on one H100.", "TASK single point with a search for lower states in our DFT code (193 atoms): 150 s on 16 vCPUs (AMD EPYC).", "HSE06 relaxation in our DFT code (386 atoms): 55 s on one H200."]}